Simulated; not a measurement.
{"formula": "TaCr2", "space_group": "P6_3/mmc", "property": "surface energy and work function", "of": {"face": "(1 0 -1 1)", "termination": "half a plane of Cr, with 2 Cr at 0.30 Å beneath it as cut"}, "method": {"name": "r²SCAN on a slab", "program": "dft", "known_error": "In our r²SCAN tests, work functions were 0.2 eV too low on average and up to 0.7 (37 faces of 16 crystals), and five elements' mean surface energies within 21% of measurement; compounds' are untested."}, "notes": ["The slab has no spin, so any moment that Cr would take up at the face is left out.", "The surface stress is rough: in our test on one face of a metal, it went from 0.8 to 1.9 N/m with the mesh and the thickness.", "The cut leaves half of one plane on each side, and a face that ends in a whole plane can have very different values.", "The cut breaks 43.2 Ta–Cr (2.84 to 2.87 Å), 15.9 Cr–Cr (2.39 to 2.46 Å) and 6.8 Ta–Ta (2.97 Å) bonds per nm², for the two new faces together.", "The slab is bare and stoichiometric. A learned potential (PET-OMat) chose its cut and starting positions, from which r²SCAN relaxed it. A reconstruction may have been missed, and no other thickness was tried.", "The values leave out spin–orbit coupling.", "The remaining notes are on the crystal's structure and ground state.", "A real form can lie above another if it is made at high pressure or temperature. DFT can also misrank two forms, as r²SCAN puts rutile above anatase, and hcp Co above bcc.", "r²SCAN puts the magnetic metals Cr, Fe and Co too low in energy beside many of their compounds, so one that has been made can seem unstable, most of all where that element is among its competing phases."], "caution": "The crystal's structure or ground state is in some doubt; see the notes after the results.", "structure": {"cell": {"a": 4.868, "c": 7.996}, "sites": [["Ta", "4f", "1/3", "2/3", 0.06], ["Cr", "2a", 0, 0, 0], ["Cr", "6h", 0.8302, 0.6604, 0.25]], "relaxed_in": "r²SCAN", "starting_structure": "a measured one from the Crystallography Open Database", "slab": {"atoms": 72, "thickness_A": 11.2, "surface_cell": {"a": 9.36, "b": 9.74, "gamma": 105.1}}}, "values": {"surface_energy_J_per_m2": 3.57, "work_function_eV": 4.22, "tensile_surface_stress_averaged_over_directions_N_per_m": 3.5, "outer_atoms_move_out_from_slab_middle_A": {"Cr": -0.39}}, "ground_state": {"method": "r²SCAN", "program": "dft", "energy_above_hull_meV_per_atom": 72, "magnetic_order": "none"}, "notes_on_the_results": {"notes": ["Relaxing forms new Cr–Cr bonds of 1.83 Å in place of severed ones.", "Another cut of this face gives 3.65 J/m², as the mean of its two sides.", "Another cut of this face gives 3.66 J/m², as the mean of its two sides.", "The remaining notes are on the crystal's structure and ground state.", "Another structure of this formula, one from the Materials Project in space group Fd-3m, lies 12 meV per atom below the crystal."]}, "run_times": {"this_property": ["The learned potential PET-OMat, first guess at the structure, which DFT may not use (12 atoms): 10 s on 4 vCPUs (AMD EPYC).", "The learned potential PET-OMat, screening and relaxations of candidate slabs, 4 runs (at most 112 atoms): from 54 s (1 face) to 3.6 min (12 faces) on 16 vCPUs (AMD EPYC), summing to 6.6 min.", "r²SCAN relaxation in a fixed cell, 6 runs (cell with vacuum): from 32 s (24 atoms, 64 k-points, 6 steps) to 6.6 min (72 atoms, 16 k-points, 9 steps) on 16 vCPUs (AMD EPYC), summing to 20 min.", "r²SCAN single point, 12 runs: from 11 s (12 atoms, 1,296 k-points) to 3.5 min (72 atoms, 36 k-points, cell with vacuum) on 16 vCPUs (AMD EPYC), summing to 19 min.", "Together these used 12 vCPU-hours.", "These runs were for 6 cuts of its faces together."]}}